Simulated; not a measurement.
{"formula": "Cu2CdGeS4", "space_group": "Pmn2_1", "property": "point defect", "of": {"defect": "Sb on Ge's site"}, "method": {"name": "HSE06 supercell at one k-point, with the atoms held where r²SCAN left them after a search in PBEsol, and corrected for its size", "program": "VASP 6.6.1, with our DFT code for the band gap and the permittivities, and pydefect 0.10.1 for the correction", "known_error": "Twenty donors' levels were 0.13 eV from measured ones on average, but the eight deeper than 0.1 eV were 0.3 off and the worst 1.2."}, "notes": ["Charges from +1 to −1 were calculated, in a supercell of 64 atoms whose images lie 11.9 Å apart. There, at one mean-value k-point, away from Γ, VASP relaxed nine defect structures with PBEsol, and then, with r²SCAN, the best at each charge that the defect held. A relaxation stops, often at its first step in the second functional, once it is predicted to gain under 4 meV more in the first or 8 meV in the second, and that gain is counted. One that runs out of steps may have up to 50 meV left. The size correction (after Kumagai and Oba) uses a static permittivity of 9.8 to 10.7 by axis.", "Only the nearest neighbours are listed, so longer bonds may be left out.", "The remaining notes are on the crystal's structure and ground state.", "r²SCAN puts Cu's and Ag's filled d levels too high, so such a compound's gap is typically 0.6 to 1.1 eV too narrow, and can close."], "structure": {"cell": {"a": 7.698, "b": 6.536, "c": 6.293}, "sites": [["Cu", "4b", 0.2494, 0.172, 0], ["Cd", "2a", 0, 0.3423, 0.498], ["Ge", "2a", 0, 0.6776, 0.9958], ["S", "2a", 0, 0.3451, 0.9027], ["S", "2a", 0, 0.7047, 0.3523], ["S", "4b", 0.2304, 0.8449, 0.863]], "relaxed_in": "r²SCAN", "starting_structure": "a measured one from the Crystallography Open Database"}, "values": {"host_band_gap_eV": 1.67, "stable_charges": [1, 0, -1], "transition_levels": [{"charges": "+1/0", "above_valence_band_eV": 0.96, "below_conduction_band_eV": 0.72}, {"charges": "0/-1", "above_valence_band_eV": 1.38, "below_conduction_band_eV": 0.3}]}, "ground_state": {"method": "r²SCAN", "program": "our DFT code", "energy_above_hull_meV_per_atom": 0, "magnetic_order": "none"}, "notes_on_the_results": {"notes": ["VASP then ran HSE06 on three of the defect's structures and on the perfect cell, with the atoms held. Those are the states that were stable in r²SCAN or might become so, and the hybrid hasn't tested any other charge. The valence-band top is the perfect cell's highest level, moved by r²SCAN's step from its k-point to the true top, and the gap of 1.7 eV is HSE06's by our DFT code.", "As the Fermi level rises through the gap, the defect's charge goes from +1 to 0, then −1. (+1/0) lies 0.96 eV above the valence-band top and 0.72 eV below the conduction-band bottom. (0/−1) lies 1.38 eV above the valence-band top and 0.30 eV below the conduction-band bottom.", "Counting from the valence-band top, the study from r²SCAN's energies, in the same gap, has (+1/0) at 0.90 eV; (0/−1) at 1.40 eV.", "At a charge of +1, it has 4 S at 2.42 Å, where Ge had 4 S at 2.25 Å. At a charge of 0, with one unpaired electron and 79% of the atoms' spin on four S and one Sb, it has 4 S at 2.51 to 2.54 Å, where Ge had 4 S at 2.25 Å. At a charge of −1, it has 4 S at 2.59 Å, where Ge had 4 S at 2.25 Å."]}, "run_times": {"this_property": ["Our DFT code, r²SCAN single point (16 atoms, 36 k-points): 9 s on 4 vCPUs (AMD EPYC).", "Our DFT code, HSE06 single point (16 atoms, 54 k-points): 75 s on 16 vCPUs (AMD EPYC).", "Our DFT code, r²SCAN single point with band energies (16 atoms, 64 k-points, bands at 4 k-points): 14 s on 4 vCPUs (AMD EPYC).", "Our DFT code, r²SCAN DFPT Γ-point phonons, permittivity and Born charges with their ground state (16 atoms, 72 k-points, 504-point k-mesh for the density and further k-points of its own for the field's response): 3.0 min on 16 vCPUs (AMD EPYC).", "pydefect, finite-size charge corrections, 20 runs: 2 to 3 s each on 4 vCPUs, summing to 46 s.", "Its runs, timed or not, include those on the perfect crystal, and the semilocal search for the defect's structures."]}}